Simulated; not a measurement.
{"material": "amorphous Nb₀.₈Zr₀.₂O₂.₄ on monolayer WSe₂", "family": "amorphous insulators on monolayer channels", "design": {"channel": "WSe2", "host": "Nb", "guest": "Zr", "share": 0.2, "nitrogen": 0}, "what": "one cell of amorphous Nb₀.₈Zr₀.₂O₂.₄", "formula": "Nb24Zr6O72", "method": "Quenched from the melt with the learned potential PET-MAD, which also gave the vibrations, and relaxed with its cell in r²SCAN (our DFT code). The gap with vibrations is from one snapshot, so its difference from the gap at rest is noisy. A gap is at Γ. It passes over one filled level for every 20 anions, and up to as many empty ones that are spread over fewer than ten atoms. Our DFT code is version 0.2.0, and VASP is version 6.6.1, in our patched build r10. PET-MAD gives forces in two ways, as the gradient of its energy and by a quicker direct prediction, which needn't agree with it. This cell was quenched with the gradient, and the glasses in the method's own check against measurements with the direct forces. The optical permittivity is from r²SCAN in VASP.", "check_against_measurements": {"summary": "This method failed its check, against 20 barriers for holes by photoemission on MoS₂ and WS₂ of one or more layers. A change of insulator was 1.31 eV off (root mean square), where 0.5 was allowed and predicting no change gives 1.28. The values were 1.0 eV off, and the worst, one each of TiO₂ and ZnO, 2.5 eV. Three changes of channel on silica were 0.95 eV off, against 0.57. Six conduction edges by internal photoemission were from 0.4 eV too low to 1.4 eV too high. These figures are from before hydrogen was tethered to the anions in the melt. The channel's gap, which the barrier for electrons subtracts, is unchecked, as are the density, the permittivity and the bonds.", "properties": {}}, "caveats": ["By our own rule, a cell is partly crystallised if its cations' strongest Bragg peak is over half a perfect crystal's. Glassy ones have 0.15 to 0.4 of it, and some lie between.", "The hybrid's gaps of these glasses can miss those of real films by about 2 eV either way. Silica's is 9.9 eV against a measured 8.9 (Afanas'ev and Stesmans, 2000)."], "quench_ps": 14.1, "partly_crystallised": false, "density_g_cm3": 3.903, "optical_permittivity_zz": 4.2, "gap_ev": {"r2scan": 3.392, "hse06": 4.426, "dielectric_dependent_pbe0": 5.082, "dielectric_dependent_pbe0_with_vibrations": 4.791}, "cations": {"Nb": {"anions_around": 5.583, "median_bond_angstrom": 1.963}, "Zr": {"anions_around": 5.667, "median_bond_angstrom": 2.101}}, "largest_force_left_ev_angstrom": 0.054, "structure_from_learned_potential": {"lattice_angstrom": [[11.956, 0.0, 0.0], [0.0, 11.956, 0.0], [0.0, 0.0, 11.956]], "sites_fractional": [["O", 0.8677, 0.3772, 0.3969], ["Nb", 0.9554, 0.5026, 0.485], ["Nb", 0.4687, 0.3867, 0.4633], ["Nb", 0.1317, 0.5719, 0.228], ["O", 0.0687, 0.0863, 0.7363], ["O", 0.8109, 0.576, 0.4146], ["O", 0.3339, 0.37, 0.0176], ["Nb", 0.6176, 0.1402, 0.3834], ["Nb", 0.1607, 0.8221, 0.9668], ["O", 0.5196, 0.8767, 0.4788], ["O", 0.7554, 0.0755, 0.3738], ["O", 0.1231, 0.8316, 0.5771], ["Nb", 0.9517, 0.6219, 0.9968], ["Zr", 0.915, 0.4333, 0.7367], ["O", 0.6542, 0.7235, 0.3686], ["O", 0.2023, 0.9389, 0.8665], ["O", 0.6345, 0.1104, 0.5374], ["O", 0.4005, 0.1382, 0.7547], ["Nb", 0.673, 0.7721, 0.213], ["O", 0.8985, 0.9758, 0.1131], ["Zr", 0.8081, 0.7531, 0.4537], ["Nb", 0.2812, 0.818, 0.6739], ["O", 0.887, 0.7432, 0.0612], ["O", 0.8985, 0.7611, 0.717], ["O", 0.1892, 0.7089, 0.7381], ["O", 0.217, 0.2172, 0.6525], ["O", 0.3932, 0.8101, 0.7958], ["O", 0.4975, 0.6323, 0.6441], ["O", 0.6247, 0.1894, 0.2168], ["Nb", 0.4851, 0.7128, 0.8764], ["O", 0.8901, 0.1568, 0.583], ["O", 0.8338, 0.4539, 0.5916], ["Zr", 0.7488, 0.8242, 0.735], ["O", 0.821, 0.8166, 0.2791], ["O", 0.8591, 0.9125, 0.4982], ["O", 0.8049, 0.9092, 0.8802], ["O", 0.3703, 0.4665, 0.5589], ["Nb", 0.211, 0.0743, 0.7718], ["O", 0.2303, 0.4508, 0.2006], ["O", 0.6426, 0.523, 0.9602], ["O", 0.0127, 0.3034, 0.7371], ["O", 0.7918, 0.3421, 0.811], ["Nb", 0.3728, 0.2609, 0.9184], ["O", 0.6927, 0.4416, 0.2566], ["O", 0.333, 0.8862, 0.2071], ["O", 0.5298, 0.8322, 0.2209], ["Nb", 0.5983, 0.2194, 0.0712], ["O", 0.0291, 0.5335, 0.635], ["O", 0.3554, 0.7564, 0.5623], ["Nb", 0.3763, 0.247, 0.6521], ["O", 0.0228, 0.7073, 0.2368], ["O", 0.4797, 0.7496, 0.0254], ["Zr", 0.5254, 0.7087, 0.4913], ["O", 0.2885, 0.9549, 0.4162], ["O", 0.413, 0.3894, 0.3166], ["O", 0.0915, 0.8781, 0.0895], ["O", 0.7383, 0.9784, 0.6759], ["O", 0.6667, 0.6366, 0.1469], ["O", 0.9135, 0.5528, 0.8588], ["Nb", 0.6597, 0.3924, 0.8664], ["O", 0.547, 0.2877, 0.8898], ["O", 0.6205, 0.3044, 0.4234], ["O", 0.2437, 0.6749, 0.2366], ["O", 0.0541, 0.7257, 0.9112], ["O", 0.6267, 0.7477, 0.8265], ["Nb", 0.0455, 0.2211, 0.6037], ["Nb", 0.3793, 0.7478, 0.1663], ["Nb", 0.4237, 0.9054, 0.358], ["O", 0.4279, 0.5682, 0.8455], ["O", 0.2689, 0.9789, 0.6542], ["O", 0.06, 0.5202, 0.3611], ["Nb", 0.3903, 0.4349, 0.1639], ["O", 0.5126, 0.3444, 0.6345], ["O", 0.2431, 0.1763, 0.8989], ["Nb", 0.7063, 0.4808, 0.1017], ["O", 0.502, 0.0452, 0.3339], ["Nb", 0.7281, 0.436, 0.4051], ["O", 0.6954, 0.751, 0.5797], ["O", 0.4514, 0.1708, 0.0313], ["Nb", 0.7794, 0.9734, 0.0153], ["O", 0.038, 0.9213, 0.3209], ["O", 0.0388, 0.3464, 0.5191], ["Nb", 0.7875, 0.047, 0.5448], ["O", 0.5769, 0.5132, 0.4622], ["O", 0.4174, 0.7357, 0.3517], ["O", 0.5316, 0.3731, 0.1167], ["O", 0.8524, 0.5129, 0.0824], ["O", 0.3613, 0.3594, 0.779], ["O", 0.7173, 0.3326, 0.029], ["Zr", 0.1295, 0.9518, 0.4591], ["O", 0.6875, 0.8774, 0.0887], ["O", 0.408, 0.2349, 0.4938], ["O", 0.2752, 0.7416, 0.0293], ["Nb", 0.9706, 0.8467, 0.2029], ["Zr", 0.0369, 0.7038, 0.6563], ["Nb", 0.4637, 0.4953, 0.702], ["O", 0.0722, 0.5608, 0.0775], ["O", 0.6949, 0.1081, 0.0036], ["O", 0.9594, 0.6777, 0.5016], ["O", 0.4294, 0.5788, 0.1605], ["O", 0.617, 0.4811, 0.7455], ["O", 0.092, 0.1012, 0.5011]]}, "structure_after_r2scan": {"lattice_angstrom": [[11.868, -0.09, -0.201], [-0.09, 11.912, -0.103], [-0.201, -0.103, 11.831]], "sites_fractional": [["O", 0.8843, 0.3954, 0.3833], ["Nb", 0.9704, 0.5144, 0.478], ["Nb", 0.479, 0.3882, 0.4602], ["Nb", 0.1309, 0.5751, 0.2188], ["O", 0.0771, 0.0807, 0.7101], ["O", 0.8193, 0.5819, 0.4298], ["O", 0.3338, 0.3851, 0.0099], ["Nb", 0.5907, 0.133, 0.3957], ["Nb", 0.1613, 0.8014, 0.9361], ["O", 0.5005, 0.8811, 0.4932], ["O", 0.7214, 0.0498, 0.3731], ["O", 0.1209, 0.8365, 0.6049], ["Nb", 0.9444, 0.6085, 0.994], ["Zr", 0.9044, 0.4147, 0.7305], ["O", 0.6558, 0.7285, 0.3708], ["O", 0.1966, 0.9424, 0.8635], ["O", 0.639, 0.1173, 0.5472], ["O", 0.4007, 0.1492, 0.7634], ["Nb", 0.6706, 0.773, 0.212], ["O", 0.8995, 0.9744, 0.1155], ["Zr", 0.8181, 0.7555, 0.4518], ["Nb", 0.2843, 0.8261, 0.6704], ["O", 0.8791, 0.7378, 0.0428], ["O", 0.8953, 0.7647, 0.7205], ["O", 0.199, 0.7285, 0.7685], ["O", 0.2248, 0.2238, 0.634], ["O", 0.4032, 0.8201, 0.7947], ["O", 0.5131, 0.6333, 0.6411], ["O", 0.5983, 0.1877, 0.232], ["Nb", 0.4907, 0.7207, 0.8758], ["O", 0.8908, 0.1678, 0.561], ["O", 0.8176, 0.4313, 0.5838], ["Zr", 0.7513, 0.833, 0.7377], ["O", 0.8241, 0.8115, 0.2759], ["O", 0.8934, 0.9218, 0.4891], ["O", 0.7997, 0.9318, 0.879], ["O", 0.378, 0.4607, 0.5555], ["Nb", 0.2151, 0.0725, 0.7709], ["O", 0.2304, 0.4516, 0.2017], ["O", 0.6598, 0.5192, 0.9697], ["O", 0.0138, 0.2948, 0.7272], ["O", 0.791, 0.3212, 0.8134], ["Nb", 0.3697, 0.271, 0.9112], ["O", 0.6973, 0.4431, 0.2724], ["O", 0.3253, 0.8881, 0.2108], ["O", 0.5281, 0.8348, 0.2229], ["Nb", 0.5862, 0.2245, 0.084], ["O", 0.0158, 0.5346, 0.6455], ["O", 0.3466, 0.7415, 0.5673], ["Nb", 0.385, 0.2486, 0.6467], ["O", 0.0069, 0.6879, 0.2212], ["O", 0.4856, 0.7546, 0.0281], ["Zr", 0.5311, 0.7201, 0.4919], ["O", 0.2521, 0.9243, 0.4343], ["O", 0.4171, 0.386, 0.3132], ["O", 0.0826, 0.8496, 0.0612], ["O", 0.7603, 0.9827, 0.6662], ["O", 0.6635, 0.6327, 0.1533], ["O", 0.8936, 0.5294, 0.8625], ["Nb", 0.6698, 0.386, 0.8797], ["O", 0.5449, 0.2926, 0.895], ["O", 0.63, 0.3007, 0.4302], ["O", 0.2384, 0.6812, 0.2231], ["O", 0.0402, 0.7021, 0.8861], ["O", 0.634, 0.7535, 0.8308], ["Nb", 0.0575, 0.2248, 0.5887], ["Nb", 0.3842, 0.7546, 0.1624], ["Nb", 0.3884, 0.9014, 0.3723], ["O", 0.435, 0.574, 0.8428], ["O", 0.2935, 0.9863, 0.6598], ["O", 0.0781, 0.5354, 0.3708], ["Nb", 0.3867, 0.4406, 0.1622], ["O", 0.5224, 0.3456, 0.6361], ["O", 0.234, 0.1898, 0.8887], ["Nb", 0.7139, 0.4773, 0.1207], ["O", 0.4648, 0.0444, 0.3511], ["Nb", 0.7402, 0.4265, 0.4293], ["O", 0.7015, 0.7679, 0.5748], ["O", 0.4385, 0.18, 0.0315], ["Nb", 0.7734, 0.981, 0.0207], ["O", 0.0444, 0.9032, 0.3034], ["O", 0.0474, 0.3561, 0.5145], ["Nb", 0.7916, 0.0516, 0.5335], ["O", 0.5883, 0.5095, 0.4645], ["O", 0.4113, 0.7374, 0.3509], ["O", 0.5335, 0.381, 0.1202], ["O", 0.8632, 0.5104, 0.103], ["O", 0.3654, 0.3662, 0.7708], ["O", 0.7195, 0.3276, 0.0432], ["Zr", 0.0798, 0.9398, 0.4674], ["O", 0.6877, 0.8723, 0.0827], ["O", 0.427, 0.2266, 0.4901], ["O", 0.2799, 0.7435, 0.0157], ["Nb", 0.9711, 0.8345, 0.1809], ["Zr", 0.0389, 0.7026, 0.684], ["Nb", 0.4781, 0.498, 0.7028], ["O", 0.0824, 0.5587, 0.061], ["O", 0.6821, 0.1102, 0.0221], ["O", 0.9755, 0.6893, 0.5097], ["O", 0.4245, 0.5865, 0.1645], ["O", 0.6276, 0.4805, 0.7577], ["O", 0.0845, 0.1, 0.4824]]}, "run_times": ["r²SCAN and HSE06 on the channel in our DFT code, 2 runs (3 to 12 atoms): 24 to 45 s each on 16 vCPUs (AMD EPYC, Intel Xeon).", "melt and quench of the film with PET-MAD, 16 runs (131 atoms): 1,866 to 2,802 s each on 4 vCPUs (AMD EPYC).", "relaxation of the sheet on the film with PET-MAD and D3, 16 runs (167 atoms): 266 to 1,051 s each on 4 vCPUs (AMD EPYC).", "r²SCAN+rVV10 relaxation of the stack in our DFT code, 16 runs (167 atoms): 84 to 233 s each on 16 vCPUs (AMD EPYC, Intel Xeon).", "melt, quench and vibrations of the glass with PET-MAD, on its energy's gradient, 6 runs (102 atoms): 3,390 to 3,576 s each on 4 vCPUs (AMD EPYC).", "r²SCAN relaxation of the glass in our DFT code, 6 runs (102 atoms): 230 to 546 s each on 16 vCPUs (AMD EPYC, Intel Xeon).", "levels of the glass in our DFT code, once with HSE06 and twice with dielectric-dependent PBE0, 6 runs (102 atoms): 256 to 378 s each on 16 vCPUs (AMD EPYC, Intel Xeon)."]}